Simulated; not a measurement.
{"formula": "Ba4ZnIr3O12", "space_group": "R-3m", "property": "Mössbauer parameters", "of": {"nucleus": "193Ir"}, "method": {"name": "r²SCAN", "program": "dft", "known_error": "These runs use the DFT code's usual PAW data, as the ground state did."}, "notes": ["The hyperfine field rests on the calculated magnetic order, leaves out its orbital and dipolar parts, which can be as large, and isn't given as a value. It has hardly been tested at this nucleus, and may be several times off.", "Spin–orbit coupling is left out, which can move the gradients at and beside Ir. In our tests it moved some heavy elements' by next to nothing, and Bi's in Bi₂Se₃ by over half.", "The gradients are those of the magnetic state, whose order, uneven filling of the orbitals or slight distortion can give a site a gradient or an asymmetry that the structure's symmetry forbids.", "The gradient at Ir depends on how its open d shell is filled, which spin–orbit coupling, left out here, can change. In our tests on four salts of Fe with nearly degenerate d orbitals, the splittings were mostly 1.6 to 3 times too large.", "The remaining notes are on the crystal's structure and ground state.", "Without a U, r²SCAN can turn an insulating oxide or halide with moments into a metal.", "The magnetic orders were compared without spin–orbit coupling, which is strong on Ir, and can change which is lowest.", "r²SCAN can give a metal moments that are too large, or that the real one lacks, and can choose the wrong order."], "caution": "The crystal's structure or ground state is in some doubt; see the notes after the results.", "values": {"sites": {"Ir1": {"isomer_shift_mm_per_s": -0.77, "quadrupole_splitting_mm_per_s": 3.63, "Vzz_1e21_V_per_m2": 23.6, "asymmetry": 0, "Vzz_axis": "along c", "contact_hyperfine_field_T": null}, "Ir2": {"isomer_shift_mm_per_s": -0.14, "quadrupole_splitting_mm_per_s": 0.78, "Vzz_1e21_V_per_m2": 5.08, "asymmetry": 0, "Vzz_axis": "along c", "contact_hyperfine_field_T": null}}, "mean_isomer_shift_mm_per_s": -0.35}, "structure": {"cell": {"a": 5.776, "c": 28.892}, "sites": [["Ba", "6c", 0, 0, 0.1235], ["Ba", "6c", 0, 0, 0.291], ["Zn", "3a", 0, 0, 0], ["Ir", "3b", 0, 0, 0.5], ["Ir", "6c", 0, 0, 0.4114], ["O", "18h", 0.1568, 0.8432, 0.456], ["O", "18h", 0.1619, 0.8381, 0.6254]], "relaxed_in": "r²SCAN", "starting_structure": "a guess, made by putting other elements into another crystal's structure, and relaxing or resizing it with learned potentials"}, "ground_state": {"method": "r²SCAN", "program": "dft", "energy_above_hull_meV_per_atom": 2, "magnetic_order": "antiferromagnetic"}, "notes_on_the_results": {"notes": ["The parameters are for atoms at rest. Velocities are for the γ ray of 73 keV. The splitting has the sign of eQVzz, for the ground level's tabulated quadrupole moment Q of +751 mb (Stone, IAEA, INDC(NDS)-0833, 2021). A site's number counts its element's sites in the structure's order.", "At Ir1 the calculation gives a contact hyperfine field of zero.", "At Ir2 the calculation gives a contact hyperfine field of size 45.0 T.", "By Löwdin's projections in the DFT code, Ir1's d orbitals hold 7.10 electrons, and dxy + dx²−y² − (dxz + dyz)/2 − dz² is +0.42, with z along the axis of Vzz; Ir2's d orbitals hold 6.85 electrons, and dxy + dx²−y² − (dxz + dyz)/2 − dz² is +0.07, with z along the axis of Vzz. These counts move charge from anions to cations, so they compare only between sites with like neighbours, and to about 0.03 electron. A positive imbalance makes Vzz more positive, but uneven p orbitals, which aren't counted, often outweigh it.", "The isomer shift is against Ir metal, from the density at the nucleus by a straight line that is fitted to the measured shifts of 7 sites. So few sites make the known error itself unsure, and five of them are complex ions, which we calculated in salts of our own choice.", "The remaining notes are on the crystal's structure and ground state.", "The Ir ions lie on a symmetry axis and, by a rough count from the net moment, may have their d level partly filled. Uniform strains that split it led to no clearly lower state, but no run started from a Jahn–Teller distortion that alternates from ion to ion. So r²SCAN could have missed a gap that needs such a distortion, or an order of the orbitals or charges."]}, "run_times": {"this_property": ["r²SCAN single point with electric field gradients (20 atoms, 864 k-points, spin-polarised): 91 s on 16 vCPUs (Intel Xeon).", "r²SCAN single point with electric field gradients on a coarser k-mesh as a check (20 atoms, 392 k-points, spin-polarised): 3.5 min on 4 vCPUs (Intel Xeon).", "r²SCAN single point (20 atoms, 392 k-points, spin-polarised): 42 s on 16 vCPUs (AMD EPYC).", "Together these used 49 vCPU-minutes."]}}